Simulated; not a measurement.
{"formula": "ZnIn4Ga", "space_group": "I422", "property": "plasma frequency and Fermi velocity", "method": {"name": "r²SCAN", "program": "The DFT code and BoltzTraP2 26.3.1", "known_error": "In our tests on 28 metals, its plasma frequencies missed the measured ones by 13% in the median and were mostly too high, most of all in the magnets Fe and FeSn, at 1.7 and 2.6 times the measured."}, "notes": ["BoltzTraP2 interpolated the bands from 943 irreducible k-points. The sums over the Fermi surface are at 300 K, without spin–orbit coupling. The plasma frequency is Drude's, unscreened. All electrons are taken to have one mean free path λ, which isn't calculated. Correlations that make electrons heavier are left out."], "values": {"plasma_frequency_eV": 8.26, "rms_fermi_velocity_1e5_m_per_s": 12.2, "resistivity_times_mean_free_path_1e-16_ohm_m2": 9.21, "lowest_plasma_frequency_eV": 8.21, "highest_plasma_frequency_eV": 8.36, "resistivity_times_mean_free_path_along_best_axis_1e-16_ohm_m2": 9.1, "resistivity_times_mean_free_path_along_worst_axis_1e-16_ohm_m2": 9.26}, "structure": {"cell": {"a": 7.047, "c": 5.557}, "sites": [["Zn", "2a", 0, 0, 0], ["In", "8j", 0.1552, 0.6552, 0.25], ["Ga", "2b", 0, 0, 0.5]], "relaxed_in": "r²SCAN", "starting_structure": "a calculated one from the Alexandria database"}, "ground_state": {"method": "r²SCAN", "program": "dft", "energy_above_hull_meV_per_atom": 59, "magnetic_order": "none"}, "notes_on_the_results": {"notes": ["The plasma frequency is 8.21 eV in the ab plane and 8.36 along c, with a root mean square of 8.26. On their own k-mesh, these sums have 0.41 states per eV and atom at the Fermi level.", "The resistivity times λ is 9.26 × 10⁻¹⁶ Ω m² in the ab plane and 9.10 along c, with a harmonic mean of 9.21."]}, "run_times": {"this_property": ["r²SCAN single point with band energies, 2 runs (6 atoms, 7×7×7 k-mesh): 15 s (bands at 75 k-points) and 18 s (bands at 150 k-points) on 4 vCPUs (AMD EPYC).", "r²SCAN single point with band energies, 5 runs (6 atoms, 7×7×7 k-mesh): from 10 s (bands at 405 k-points) to 16 s (bands at 943 k-points) on 16 vCPUs (AMD EPYC), summing to 69 s.", "BoltzTraP2, band interpolation and Boltzmann transport, 4 runs (6 atoms, 7 bands): from 9 s (75 irreducible k-points) to 13 s (405 irreducible k-points) on 4 vCPUs (AMD EPYC), summing to 44 s.", "Together these used 24 vCPU-minutes."]}}